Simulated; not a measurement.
{"formula": "BaAgRhF6", "space_group": "P312", "property": "spin–orbit splittings at the band edges", "method": {"name": "r²SCAN with spin–orbit coupling", "program": "dft", "known_error": "In our tests on 11 semiconductors with no atom heavier than tellurium, r²SCAN's split-off energies were typically 5% under the measured ones (in Carrier and Wei, arXiv:cond-mat/0403409), while its gaps are usually too narrow, and its spin splittings have had only one test against measurement (Sakano et al., arXiv:1205.3005)."}, "notes": ["The bands, and so the gap, were made self-consistent with spin–orbit coupling, with no atom moved.", "Coordinates of k are in the reciprocal axes of the conventional cell.", "The remaining notes are on the crystal's structure and ground state.", "r²SCAN puts Cu's and Ag's filled d levels too high, so such a compound's gap is typically 1 to 2 eV too narrow, and can close."], "structure": {"cell": {"a": 5.883, "c": 5.257}, "sites": [["Ag", "1a", 0, 0, 0], ["Ba", "1d", "1/3", "2/3", 0.5], ["Rh", "1e", "2/3", "1/3", 0], ["F", "6l", 0.389, 0.0548, 0.7859]], "relaxed_in": "r²SCAN", "starting_structure": "a calculated one from the Alexandria database"}, "values": {"r²SCAN_gap_without_the_coupling_eV": 2.59, "r²SCAN_gap_with_the_coupling_eV": 2.52, "valence_top_at": "near k = (0.67, −0.33, 0.42)", "conduction_bottom_at": "near k = (0.33, 0.33, 0.08)", "valence_spin_splitting_meV": 36, "conduction_spin_splitting_meV": 22}, "ground_state": {"method": "r²SCAN", "program": "dft", "energy_above_hull_meV_per_atom": 59, "magnetic_order": "none"}, "notes_on_the_results": {"notes": ["Without the coupling, neither edge is a threefold level that lies clear of the other bands, so no split-off energy is given.", "Spins at the valence edge: the band's two branches lie 36 meV apart. The edge is a valley away from the k-points at which time reversal makes them meet, so it has no linear coefficient. Of such points the band comes nearest to the edge at L, 22 meV lower, near which its branches part by 2αk, with α of 0.12 eV Å along [2 1 0], 0.07 roughly along [0 3 1], and next to nothing at right angles to both.", "Spins at the conduction edge: the band's two branches lie 22 meV apart, with their spins along [0 0 1]. The edge is a valley away from the k-points at which time reversal makes them meet, so it has no linear coefficient."]}, "run_times": {"this_property": ["r²SCAN+SOC single point with band energies (9 atoms, 80 k-points, with a search for the band edges over many further k-points): 18 s on 16 vCPUs (AMD EPYC)."]}}